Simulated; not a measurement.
{"material": "amorphous Al₃₉Zn₃₇Si₂₄ oxide", "family": "silicate glasses and oxynitrides", "design": {"base": "Al", "second": "Si", "second_percent": 24, "third": "Zn", "third_percent": 37, "fourth": null, "fourth_percent": 0, "nitrogen": 0}, "nominal_atomic_percent": {"Al": 16.02, "O": 58.93, "Si": 9.86, "Zn": 15.2}, "method": "One cell of this glass, which learned potentials quenched from the melt and DFT then relaxed. One cell's values scatter about the glass's. Springs kept the hot anions from pairing. So fast a quench leaves more disorder than a real glass has, and the composition may really crystallise or unmix. VASP then calculated the cells in r²SCAN+rVV10 at one k-point, without spin. A cell counts as relaxed if no force is over 0.15 eV/Å. A learned potential proposes how the ions follow a strain or a field, and directions in which it slides are pinned. That can leave one cell's modulus a fifth too high. The moduli are Voigt's averages, an upper bound. Neighbours are counted within 1.32 times the cation's usual distance to its three nearest anions, and their means are over the cations. The mean bond length averages each kind of bond's median. The formation energy is from the elements' crystals and molecules, whose runs had their own cutoff and k-meshes, with no correction. The electrons' responses are plain r²SCAN's. The spectrum is of independent electrons on a finer mesh, with the empty bands raised by HSE06's shift. Tauc's line is fitted where α is 30,000 to 200,000 per cm, and no gap is given where it ends well below the cells' lowest transitions. The index is at 633 nm, from ε∞ in a finite field, with that spectrum's dispersion.", "check_against_measurements": {"summary": "Against measurements on dense films and bulk glasses of oxides and oxynitrides, this method's mean error, and its root-mean-square error in a change, were: density 1% low and 5% (45 cases); Young's modulus 18% low and 21% (29 cases); index 1% high and 3% (34 cases); dielectric constant κ 3% low and 37% (76 cases); Tauc gap 13% low and 23% (31 cases, and 1 with no value). Over amorphous materials of all sorts, they were 1% high and 2% for 50 bond lengths, and 1% high and 13% for 53 coordination numbers. No formation energy or thermal conductivity was compared.", "properties": {"density": {"bar": "met", "least_change_taken_as_resolved": "12%"}, "Young's modulus": {"bar": "missed, with an error in a change of 21% (23% among films), against a bar of 11% and 64% for predicting no change", "least_change_taken_as_resolved": "26%"}, "refractive index": {"bar": "missed, with an error in a change of 4.1% among films, against a bar of 3.5% and 19% for predicting no change", "least_change_taken_as_resolved": "7%"}, "dielectric constant κ": {"bar": "missed, with an error in a change of 37% (45% among films), against a bar of 15% and 90% for predicting no change", "least_change_taken_as_resolved": "57%"}, "Tauc gap": {"bar": "missed, with an error in a change of 23%, against a bar of 9% and 39% for predicting no change", "least_change_taken_as_resolved": "26%"}, "mean bond length": {"bar": "missed, with an error in a change of 2.7% among films, against a bar of 2% and 22% for predicting no change", "least_change_taken_as_resolved": "4%"}, "mean coordination number": {"bar": "missed, with an error in a change of 13% (15% among films), against a bar of 10% and 69% for predicting no change", "least_change_taken_as_resolved": "17%"}}}, "atoms_in_the_cell": {"Al": 16, "O": 59, "Si": 10, "Zn": 15}, "density_g_per_cm3": 3.665, "youngs_modulus_gpa": 110.468, "mean_coordination": 4.317, "mean_bond_length_angstrom": 1.828, "formation_energy_ev_per_atom": -2.636, "static_dielectric_constant": 8.34, "refractive_index": 1.7, "bulk_modulus_gpa": 85.512, "shear_modulus_gpa": 42.994, "electronic_dielectric_constant": 2.837, "hse06_gap_between_levels_at_gamma_ev": 3.846, "failures": [], "structure_from_the_learned_potential": {"cubic_cell_side_angstrom": 10.666, "positions_angstrom": {"Al": [[5.805, 4.235, 8.425], [4.807, 6.95, 7.149], [1.241, 10.58, 5.087], [7.895, 5.691, 7.349], [5.698, 9.986, 1.648], [7.315, 1.102, 10.11], [2.085, 2.44, 0.811], [8.137, 8.447, 3.571], [0.497, 5.915, 7.647], [6.331, 9.402, 5.596], [6.229, 9.788, 8.284], [3.204, 7.985, 1.776], [6.72, 6.33, 4.246], [3.404, 10.173, 10.273], [10.621, 7.977, 5.602], [3.132, 3.278, 3.165]], "O": [[8.855, 1.81, 3.017], [0.559, 0.532, 8.663], [9.679, 2.508, 8.901], [5.227, 0.29, 5.693], [7.018, 2.713, 4.35], [9.664, 3.743, 4.654], [1.622, 2.647, 2.552], [8.973, 0.42, 10.316], [7.352, 5.45, 5.644], [5.03, 3.351, 7.051], [4.84, 3.805, 9.79], [0.191, 5.746, 1.507], [9.601, 4.561, 10.395], [3.815, 3.305, 1.543], [0.456, 0.11, 3.386], [0.788, 6.113, 9.464], [7.633, 2.774, 10.542], [6.129, 0.746, 0.69], [3.415, 7.188, 8.131], [5.955, 5.862, 7.849], [3.138, 1.153, 0.16], [0.945, 1.667, 6.13], [1.516, 4.546, 7.158], [7.615, 4.187, 8.443], [5.499, 8.598, 6.991], [5.363, 5.285, 3.781], [0.51, 7.651, 7.271], [1.685, 4.003, 0.014], [3.225, 6.589, 0.709], [4.455, 10.157, 8.815], [8.041, 6.508, 3.093], [8.844, 1.527, 5.771], [7.725, 6.722, 0.05], [0.414, 6.285, 4.917], [2.047, 10.211, 6.781], [2.102, 9.124, 9.67], [2.903, 1.821, 7.926], [4.079, 6.283, 5.715], [10.204, 9.972, 5.982], [6.41, 8.065, 4.417], [1.109, 8.763, 4.477], [8.966, 7.832, 5.071], [9.651, 5.134, 7.142], [8.274, 7.204, 8.091], [5.264, 0.274, 3.129], [7.025, 9.021, 9.619], [9.56, 8.469, 10.012], [1.62, 8.711, 1.873], [0.449, 1.641, 0.437], [7.827, 10.164, 4.481], [3.725, 7.392, 3.304], [4.225, 9.263, 0.994], [7.572, 9.968, 6.872], [6.507, 0.941, 8.577], [2.86, 0.206, 4.357], [2.794, 4.935, 3.713], [7.275, 9.311, 2.051], [4.174, 2.444, 4.334], [9.73, 8.717, 2.546]], "Si": [[3.94, 6.06, 4.146], [4.315, 0.779, 4.4], [0.578, 9.198, 2.975], [8.617, 2.536, 4.481], [8.105, 7.776, 9.567], [10.275, 1.265, 9.782], [1.617, 0.972, 7.438], [8.621, 3.568, 9.573], [0.474, 5.072, 0.026], [8.714, 10.567, 5.857]], "Zn": [[3.12, 3.71, 7.298], [8.855, 9.433, 0.878], [8.876, 6.24, 1.41], [1.009, 5.741, 3.255], [2.469, 7.173, 9.744], [7.116, 0.94, 3.197], [10.641, 1.693, 2.447], [4.822, 1.311, 7.584], [4.872, 2.198, 0.295], [3.853, 4.88, 0.377], [3.178, 9.036, 7.736], [0.337, 8.841, 8.812], [9.231, 5.731, 4.852], [0.062, 3.505, 6.309], [5.674, 3.737, 5.191]]}}, "structure_relaxed_by_dft": {"cubic_cell_side_angstrom": 10.611, "positions_angstrom": {"Al": [[5.789, 4.207, 8.402], [4.795, 6.906, 7.126], [1.225, 10.539, 5.053], [7.841, 5.661, 7.305], [5.669, 9.899, 1.648], [7.293, 1.084, 10.076], [2.106, 2.428, 0.82], [8.089, 8.4, 3.548], [0.505, 5.894, 7.589], [6.293, 9.354, 5.556], [6.195, 9.736, 8.242], [3.175, 7.952, 1.775], [6.673, 6.287, 4.202], [3.387, 10.118, 10.217], [10.572, 7.954, 5.576], [3.116, 3.26, 3.18]], "O": [[8.797, 1.811, 2.967], [0.546, 0.499, 8.602], [9.646, 2.492, 8.841], [5.188, 0.28, 5.681], [6.962, 2.723, 4.288], [9.622, 3.739, 4.598], [1.609, 2.651, 2.55], [8.943, 0.403, 10.268], [7.28, 5.391, 5.603], [5.012, 3.336, 7.028], [4.82, 3.784, 9.758], [0.197, 5.733, 1.5], [9.566, 4.532, 10.347], [3.809, 3.27, 1.563], [0.421, 0.123, 3.368], [0.784, 6.085, 9.402], [7.608, 2.754, 10.505], [6.14, 0.74, 0.745], [3.399, 7.131, 8.097], [5.947, 5.832, 7.828], [3.147, 1.144, 0.166], [0.936, 1.663, 6.08], [1.517, 4.522, 7.122], [7.589, 4.15, 8.385], [5.473, 8.547, 6.957], [5.316, 5.265, 3.714], [0.523, 7.63, 7.234], [1.705, 3.988, 0.016], [3.177, 6.544, 0.738], [4.432, 10.103, 8.763], [8.006, 6.469, 3.072], [8.785, 1.539, 5.728], [7.668, 6.618, 0.007], [0.432, 6.262, 4.907], [2.05, 10.164, 6.724], [2.08, 9.089, 9.612], [2.876, 1.826, 7.907], [4.083, 6.213, 5.702], [10.155, 9.928, 5.944], [6.363, 8.014, 4.386], [1.112, 8.724, 4.445], [8.912, 7.795, 5.054], [9.595, 5.121, 7.086], [8.225, 7.19, 8.017], [5.223, 0.243, 3.119], [6.982, 8.971, 9.587], [9.507, 8.388, 9.983], [1.612, 8.711, 1.832], [0.474, 1.631, 0.429], [7.773, 10.117, 4.447], [3.664, 7.386, 3.322], [4.208, 9.196, 0.972], [7.528, 9.927, 6.846], [6.474, 0.942, 8.553], [2.827, 0.209, 4.308], [2.76, 4.91, 3.715], [7.234, 9.216, 2.04], [4.156, 2.435, 4.348], [9.678, 8.658, 2.536]], "Si": [[3.905, 6.034, 4.128], [4.286, 0.772, 4.385], [0.573, 9.162, 2.952], [8.561, 2.54, 4.431], [8.051, 7.717, 9.51], [10.238, 1.252, 9.728], [1.608, 0.969, 7.394], [8.587, 3.548, 9.524], [0.488, 5.054, 0.025], [8.662, 10.521, 5.82]], "Zn": [[3.121, 3.705, 7.29], [8.816, 9.383, 0.884], [8.828, 6.194, 1.386], [0.992, 5.702, 3.239], [2.453, 7.145, 9.71], [7.047, 0.978, 3.115], [10.58, 1.703, 2.412], [4.793, 1.305, 7.553], [4.884, 2.188, 0.318], [3.81, 4.846, 0.388], [3.146, 8.972, 7.681], [0.312, 8.805, 8.772], [9.192, 5.709, 4.844], [0.066, 3.489, 6.264], [5.67, 3.756, 5.192]]}}, "run_times": ["melt and quench on the learned potential PET-MAD-S 1.6 (with VASP's single points, to correct its pressure), 4 runs (100 atoms): 6,218 to 9,581 s each on 4 vCPUs (AMD EPYC).", "r²SCAN+rVV10 relaxation in VASP, 6 runs (97 to 102 atoms): 524 to 2,001 s each on 16 vCPUs (AMD EPYC, Intel Xeon).", "r²SCAN response to a field in VASP, 4 runs (100 to 102 atoms): 1,202 to 1,658 s each on 16 vCPUs (AMD EPYC, Intel Xeon).", "r²SCAN+rVV10 force constants in VASP, 4 runs (100 to 102 atoms): 963 to 1,783 s each on 16 vCPUs (AMD EPYC, Intel Xeon).", "r²SCAN+rVV10 elastic constants in VASP, 5 runs (97 to 102 atoms): 1,878 to 2,167 s each on 16 vCPUs (AMD EPYC, Intel Xeon).", "HSE06 levels in VASP, 4 runs (100 to 102 atoms): 111 to 194 s each on 16 vCPUs (AMD EPYC, Intel Xeon).", "r²SCAN optical spectrum in VASP, 4 runs (100 to 102 atoms): 404 to 962 s each on 16 vCPUs (AMD EPYC).", "melt and quench on the learned potential PET-MAD-S 1.6 (with VASP's single points, to correct its pressure), 2 runs (97 to 102 atoms): 2,617 to 3,135 s each on 16 vCPUs (AMD EPYC).", "r²SCAN+rVV10 elastic constants in VASP, with no result: 2,189 s on 16 vCPUs (AMD EPYC)."]}